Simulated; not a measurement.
{"formula": "SrRuPdSn2", "space_group": "P4/nmm", "property": "optical response and colour of a metal", "method": {"name": "r²SCAN", "program": "dft", "known_error": "In our tests on 21 metals, its reflectance near 633 nm missed the measured one by 4 percentage points in the median, but by 19 to 28 in copper, TiN and AuAl₂, and in an earlier test by 38 in VN."}, "notes": ["The spectrum is that of independent particles, without local fields or spin–orbit coupling. The free electrons' damping isn't calculated, but taken as 0.1 eV. The transitions between bands are smeared by 0.1 eV, and their lifetimes, which would smooth peaks and dips, are left out.", "A reflectance is a flat surface's at normal incidence, and the colour is that of its mirror reflection in daylight. They and ε are means over polarisations. The film is free-standing and has that mean ε, and the sunlight is AM1.5G. The sphere is far smaller than the wavelength, and a value for a range is a mean over photon energy.", "The lowest plasmon is taken as the first energy at which ε₁ rises through zero with an ε₂ under 2, or under 5 if that zero is sharp. The strongest peak of energy loss can lie far higher. Over 8 eV ε₁ often grazes zero, so the plasmon can be many eV wide, and another zero could have counted. Its energy hasn't been tested against measurement."], "values": {"unscreened_plasma_energy_of_free_electrons_eV": 4.12, "least_unscreened_plasma_energy_over_polarisations_eV": 2.87, "polarisation_of_plasmon_and_onset": "across c", "lowest_plasmon_eV": 12.1, "interband_onset_eV": null, "reflectance_percent": {"450 nm": 45, "550 nm": 55, "633 nm": 60, "650 nm": 60}, "permittivity_at_633_nm": {"ε1": -6.3, "ε2": 15}, "interband_ε2": {"0.5 eV": 46, "0.75 eV": 40, "1 eV": 32, "1.25 eV": 25, "1.5 eV": 16, "2 eV": 14, "3 eV": 7.2, "5 eV": 7.6}, "plasmonic_quality_−ε1/ε2_at_633_nm": 0.42, "colour_CIELAB": {"L*": 79, "a*": 1, "b*": 10, "C*": 11}, "sunlight_absorbed_by_an_opaque_piece_percent": 41, "daylight_through_a_10_nm_film_percent": 36, "width_of_hyperbolic_range_eV": 0.0, "absorption_of_a_small_sphere_in_water_um2_per_um3": {"400 to 700 nm": 26, "700 to 1350 nm": 5.7}, "mean_interband_ε2_from_800_to_2500_nm": 31}, "structure": {"origin_choice": 2, "cell": {"a": 4.611, "c": 10.754}, "sites": [["Sr", "2c", 0.25, 0.25, 0.233], ["Ru", "2a", 0.75, 0.25, 0], ["Pd", "2c", 0.25, 0.25, 0.6313], ["Sn", "2b", 0.75, 0.25, 0.5], ["Sn", "2c", 0.25, 0.25, 0.8849]], "relaxed_in": "r²SCAN", "starting_structure": "a calculated one from the Open Quantum Materials Database"}, "ground_state": {"method": "r²SCAN", "program": "dft", "energy_above_hull_meV_per_atom": 71, "magnetic_order": "none"}, "notes_on_the_results": {"notes": ["The free electrons' plasma energy is 4.12 eV (4.6 across c and 2.9 along c). The plasmon is given for light polarised across c, where the crystal conducts best. That polarisation's ε₁ first rises through zero at 4.05 eV, but with an ε₂ of 4.5 that is too damped to count as a plasmon. With such a loss a zero counts only if its width is under a fifth of its energy, and this one's width is 2.40 eV. The lowest zero that is sharp, or has little loss, is the plasmon at 12.10 eV.", "Up to 8 eV, the mean ε₂ of the transitions between bands has a local peak of 7.6 at 4.9 eV. For light polarised across c, the ε₂ of the transitions between bands is already over 1 at 0.3 eV, the lowest energy that is looked at, so no onset is given. A clear window, in which it stays under 1 just above the plasmon, is looked for only where the plasmon lies under 5 eV.", "At 633 nm, depending on the polarisation, it reflects 64% across c and 54% along c, a contrast of 10 points.", "Between 0.5 and 5 eV, a small sphere of it in water absorbs with its most prominent peak at 3.81 eV, where its cross-section for each volume is 55 μm² per μm³ and ε is −1.2 + 5.0i for the polarisation that absorbs most. The sphere's plasmon needs ε₁ near −3.5 and a small ε₂.", "From 2.98 eV to 4.05 eV, ε₁ is negative for one polarisation and positive for another, and that is the widest of several such stretches. But to count as hyperbolic it has to be larger in size than ε₂ in both, and no such range is 0.05 eV wide. Within that stretch it comes nearest at 3.59 eV, where ε is −1.9 + 5.7i across c and 2.1 + 6.3i along c."]}, "run_times": {"this_property": ["r²SCAN single point with independent-particle optics (10 atoms, 256 k-points, 128-point k-mesh for the optics, 169 bands, k·p interpolation between the k-points): 4.3 min on 4 vCPUs (Intel Xeon)."]}}